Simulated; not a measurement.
{"formula": "Tb2Pt9Ge3", "space_group": "C2/c", "property": "electric field gradients and quadrupole couplings", "method": {"name": "r²SCAN", "program": "our DFT code", "known_error": "These runs use's own PAW data, which differ from the ground state's."}, "notes": ["The gradients are for atoms at rest. Vzz is the tensor's principal value of largest size. A coupling is the size of eQVzz/h, for the isotope's tabulated quadrupole moment Q (Stone, IAEA, INDC(NDS)-0833, 2021). A site's number counts its element's sites in the structure's order.", "Spin–orbit coupling is left out, which can move the gradients at and beside Pt. In our tests it moved some heavy elements' by next to nothing, and Bi's in Bi₂Se₃ by over half.", "In our tests on five metals of lanthanides with 4f in the core, each relaxed in both codes, our DFT code's and VASP's gradients at atoms other than the lanthanide and Pt differed by up to a quarter, and small ones and their asymmetries by more.", "Any hyperfine field from the 4f moments of Tb is left out.", "The remaining notes are on the crystal's structure and ground state.", "Tb is calculated as trivalent, with its 4f electrons held in the core, so their moment and levels are left out. Its PAW file is pslibrary's, regenerated with an added f projector that was set by agreement with VASP.", "The ground state's values with spin–orbit coupling are our DFT code's without it, plus the changes that VASP finds in r²SCAN, since our DFT code can't add it with our PAW files that hold 4f electrons in the core."], "caution": "Some of these results are doubtful; see the notes after them.", "structure": {"cell": {"a": 13.422, "b": 7.786, "c": 10.068, "beta": 116.76}, "sites": [["Tb", "8f", 0.169, 0.0852, 0.2514], ["Pt", "4e", 0, 0.3656, 0.25], ["Pt", "8f", 0.0599, 0.0834, 0.9246], ["Pt", "8f", 0.1055, 0.3075, 0.742], ["Pt", "8f", 0.1125, 0.4114, 0.0774], ["Pt", "8f", 0.2224, 0.4189, 0.4209], ["Ge", "4c", 0.25, 0.25, 0], ["Ge", "8f", 0.09, 0.2282, 0.4974]], "relaxed_in": "r²SCAN", "starting_structure": "a calculated one from the Materials Project"}, "values": {"sites": {"Tb": {"Vzz_1e21_V_per_m2": null}, "Pt1": {"Vzz_1e21_V_per_m2": -15.3, "asymmetry": 0.83, "Vzz_axis": "along a"}, "Pt2": {"Vzz_1e21_V_per_m2": -10.6, "asymmetry": 0.2, "Vzz_axis": "at 33° to its shortest bond (to Ge)"}, "Pt3": {"Vzz_1e21_V_per_m2": -15.1, "asymmetry": 0.39, "Vzz_axis": "at 86° to its shortest bond (to Ge)"}, "Pt4": {"Vzz_1e21_V_per_m2": -11.1, "asymmetry": 0.8, "Vzz_axis": "at 32° to its shortest bond (to Ge)"}, "Pt5": {"Vzz_1e21_V_per_m2": -11.3, "asymmetry": 0.1, "Vzz_axis": "at 30° to its shortest bond (to Ge)"}, "Ge1": {"Vzz_1e21_V_per_m2": 6.89, "asymmetry": 0.85, "isotope": "73Ge", "quadrupole_coupling_size_MHz": 32.7, "highest_NQR_line_MHz": 5.11}, "Ge2": {"Vzz_1e21_V_per_m2": 5.77, "asymmetry": 0.37, "isotope": "73Ge", "quadrupole_coupling_size_MHz": 27.4, "highest_NQR_line_MHz": 4.51}}}, "ground_state": {"method": "r²SCAN", "program": "our DFT code", "energy_above_hull_meV_per_atom": null, "magnetic_order_without_4f_moments": "none"}, "notes_on_the_results": {"notes": ["In 10²¹ V/m², Vzz comes out as −4.63 (asymmetry 0.20) at Tb. That isn't given as a value, since the 4f electrons are frozen as a round shell, which leaves out their own gradient.", "By Löwdin's projections in our DFT code, Pt1's d orbitals hold 9.00 electrons, and dxy + dx²−y² − (dxz + dyz)/2 − dz² is +0.06, with z along the axis of Vzz; Pt3's d orbitals hold 9.00 electrons, and dxy + dx²−y² − (dxz + dyz)/2 − dz² is +0.04, with z along the axis of Vzz; Pt5's d orbitals hold 8.99 electrons, and dxy + dx²−y² − (dxz + dyz)/2 − dz² is +0.06, with z along the axis of Vzz. These counts move charge from anions to cations, so they compare only between sites with like neighbours, and to about 0.03 electron. A positive imbalance makes Vzz more positive, but uneven p orbitals, which aren't counted, often outweigh it.", "The gradient at Pt1, Pt2, Pt3, Pt4 and Pt5 is what is left of large parts that cancel.", "At Ge1 and Ge2, a coarser mesh of k-points may change the gradient by up to a quarter, or by 0.04 × 10²¹ V/m² where it is small.", "We haven't compared a gradient at Pt1, Pt2, Pt3, Pt4 and Pt5 with measurement, so the known error doesn't cover it.", "Where the asymmetry is near 1, Vzz's sign and axis say little.", "The remaining notes are on the crystal's structure and ground state.", "We don't give the energy above the hull, which is in doubt."]}, "run_times": {"this_property": ["Our DFT code, r²SCAN single point with electric field gradients (28 atoms, 240 k-points): 1.8 min on 16 vCPUs (Intel Xeon).", "Our DFT code, r²SCAN single point with electric field gradients on a coarser k-mesh as a check (28 atoms, 108 k-points): 2.9 min on 4 vCPUs (Intel Xeon).", "Our DFT code, r²SCAN single point (28 atoms, 192 k-points): 41 s on 16 vCPUs (AMD EPYC).", "Together these used 51 vCPU-minutes."]}}